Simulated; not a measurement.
{"formula": "ZnNiGaO4", "space_group": "C2/c", "property": "orbital make-up of the electronic states", "method": {"name": "r²SCAN+U (U = 2.4 eV on Ni), with Löwdin's projections of the states", "program": "our DFT code", "known_error": "In our tests on eleven compounds of Cr to Ni, VASP's U, which acts on other orbitals than our DFT code's, gave the d states 1 to 9 points more of the valence edge, in one made the lowest empty state another band's, and moved the d states' centre up by up to 0.4 eV and the anion's p down by up to 0.6 in the five where those were compared, while another choice of orbitals often changes a share by 10 to 60% of itself."}, "notes": ["Our DFT code projects the states on free atoms' orbitals, made orthogonal by Löwdin's method, and our own script averages over energy, so counts and shares are approximate.", "A shell's centre is the mean energy of the middle 80% of its filled states, over all its element's atoms, and its marks are the means around their 10% and 90% points. Its count includes its share of the bonds, so a formally empty shell has one too.", "What a shell has below the lowest energy that is counted, as in the 2s bands of N, O and F, is left out, so its count can be short.", "In our tests against measurement (in arXiv:1505.05245 and arXiv:2007.11150), r²SCAN put the d states of Zn and Cd 1.6 to 3.2 eV too high.", "Energies are from the valence-band top, and states are counted down to −12 eV, or −17 for Zn 3d and Ga 4s. A shell may have gaps between its marks, so its centre is a mean and needn't be a level. Weight in a distant band can pull a mark far out, and the centre too.", "The U lowers the filled states of the shell that it acts on and raises the empty ones, so these figures depend on its size.", "The shares of the highest filled and the lowest empty state are means over any states that are degenerate with them. Those within 0.3 eV can differ, since a flatter band nearby can outweigh that state.", "The rest of the states lies in shells that aren't named, such as most elements' outer s, or in no orbital, as between the atoms. Most metals' empty p shells aren't projected on, so their neighbours' counts and shares take in part of that weight.", "The remaining notes are on the crystal's structure and ground state.", "In our tests on oxides, the gap in r²SCAN with a U missed measured ones by 0.5 eV on average, and was about as often too wide as too narrow.", "r²SCAN+U can choose the wrong magnetic order, or give one to a crystal that really has none.", "With a U, an order of the d orbitals can distort a crystal far more than it really does."], "caution": "The crystal's structure or ground state is in some doubt; see the notes after the results.", "structure": {"cell": {"a": 8.136, "b": 8.109, "c": 5.897, "beta": 133.43}, "sites": [["Zn", "4e", 0, 0.38, 0.25], ["Ni", "4c", 0.25, 0.25, 0], ["Ga", "4a", 0, 0, 0], ["O", "8f", 0.0126, 0.2402, 0.9914], ["O", "8f", 0.2262, 0.0154, 0.9675]], "relaxed_in": "r²SCAN+U (U = 2.4 eV on Ni)", "starting_structure": "a calculated one from the Alexandria database"}, "values": {"filled_shells": {"Zn 3d": {"electrons_per_atom": 9.9, "centre_eV": -4.93, "lower_mark_eV": -6.1, "upper_mark_eV": -2.7}, "Ni 3d": {"electrons_per_atom": 8.1, "centre_eV": -3.54, "lower_mark_eV": -6.0, "upper_mark_eV": -1.6}, "Ga 4s": {"electrons_per_atom": 0.5, "centre_eV": -6.27, "lower_mark_eV": -7.5, "upper_mark_eV": -3.2}, "Ga 4p": {"electrons_per_atom": 0.7, "centre_eV": -4.68, "lower_mark_eV": -6.5, "upper_mark_eV": -2.1}, "O 2p": {"electrons_per_atom": 5.1, "centre_eV": -3.49, "lower_mark_eV": -6.4, "upper_mark_eV": -1.2}}, "shares_within_0.3_eV_of_the_valence_band_top_percent": {"O 2p": 69, "Ni 3d": 25, "Zn 3d": 3, "the rest": 3}, "shares_within_0.3_eV_of_the_conduction_band_bottom_percent": {"O 2p": 51, "Ni 3d": 40, "Ga 4p": 2, "Zn 3d": 1, "the rest": 6}, "shares_of_the_highest_filled_state_percent": {"O 2p": 71, "Ni 3d": 25, "Zn 3d": 2, "the rest": 2}, "shares_of_the_lowest_empty_state_percent": {"O 2p": 46, "Ni 3d": 42, "Ga 4p": 3, "Zn 3d": 1, "the rest": 8}}, "ground_state": {"method": "r²SCAN+U", "program": "our DFT code", "energy_above_hull_meV_per_atom": 2, "magnetic_order": "antiferromagnetic", "kind_of_order_is_decided_in_this_method": false}, "notes_on_the_results": {"notes": ["The remaining notes are on the crystal's structure and ground state.", "The crystal's relaxation began in space group Imma with 14 atoms in the primitive cell, and didn't keep that symmetry.", "The magnetic order is undecided, since the lowest states are too close to rank with confidence.", "The gap depends on the order: in r²SCAN+U and on the same k-points, another state, with a net moment of 1.0 μB per formula unit, has a gap that is 0.14 eV narrower.", "Against the structure on which the magnetic orders were first compared, the lowest one's relaxation strains the crystal by up to 3.0% and shifts atoms by up to 0.07 Å.", "The electrons with a U may settle in several states, and this is the lowest that a search found in this cell."]}, "run_times": {"this_property": ["Our DFT code, r²SCAN+U single point with density of states (28 atoms, 100 k-points, 700-point k-mesh for the density of states, spin-polarised): 3.0 min on 16 vCPUs (AMD EPYC)."]}}